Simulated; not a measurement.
{"formula": "SnNSe", "space_group": "P2_1/c", "property": "infrared spectrum", "method": {"name": "r²SCAN+rVV10, from the harmonic vibrations at Γ and the Born charges, with the response to a field in r²SCAN", "program": "dft", "known_error": "In our tests of r²SCAN on 200 measured infrared and Raman lines of 41 crystals, half of the frequencies were within 1.6% and nine in ten within 7%, soft ones worst, but no intensity was compared with a measurement."}, "notes": ["By symmetry, the optical modes are 9Ag + 9Bg, seen in Raman spectra alone; and 8Au + 7Bu, seen in infrared spectra alone.", "Only a few kinds of bond are examined in naming a mode's motion, so it may also stretch others.", "The lines are at their harmonic, transverse frequencies, and a negative one is imaginary. Stability away from Γ wasn't calculated. Intensities are areas, averaged over directions and for a mole of the formula as it's written. A relative one has the largest as 100, and is null where symmetry forbids the line. Brackets give the direction of the field that is absorbed. Only the main shares of the kinetic energy are given.", "The values leave out spin–orbit coupling.", "The remaining notes are on the crystal's structure and ground state.", "The gap in r²SCAN+rVV10 is typically 20 to 30% too narrow, by our tests."], "caution": "Some of these results are doubtful; see the notes after them.", "structure": {"cell": {"a": 9.524, "b": 4.226, "c": 8.498, "beta": 76.77}, "sites": [["Sn", "4e", 0.1586, 0.2511, 0.3359], ["N", "4e", 0.5112, 0.0767, 0.9466], ["Se", "4e", 0.1302, 0.7504, 0.5918]], "relaxed_in": "r²SCAN+rVV10", "starting_structure": "a calculated one from the Alexandria database"}, "values": {"infrared_active_lines": 15, "strongest_line_cm-1": null, "as_calculated_for_the_unstable_structure": {"strongest_line_cm-1": null, "its_intensity_km_per_mol": null, "total_intensity_km_per_mol": 1275, "highest_polar_longitudinal_frequency_cm-1": 208, "lines": [{"frequency_cm-1": -46, "symmetry": "Bu (⊥ b)", "relative_intensity": 100, "raman_active": false, "kinetic_energy": "Se 62%, Sn 37%", "motion": "stretches Sn–Se"}, {"frequency_cm-1": -46, "symmetry": "Au (∥ b)", "relative_intensity": 97, "raman_active": false, "kinetic_energy": "Se 60%, Sn 40%", "motion": "stretches Sn–Se"}, {"frequency_cm-1": -8, "symmetry": "Au (∥ b)", "relative_intensity": 0, "raman_active": false, "kinetic_energy": "N 87%", "motion": "shifts N₂ groups"}, {"frequency_cm-1": 17, "symmetry": "Bu (⊥ b)", "relative_intensity": 0, "raman_active": false, "kinetic_energy": "N 100%", "motion": "shifts N₂ groups"}, {"frequency_cm-1": 22, "symmetry": "Au (∥ b)", "relative_intensity": 0, "raman_active": false, "kinetic_energy": "N 94%", "motion": "shifts N₂ groups"}, {"frequency_cm-1": 26, "symmetry": "Bg", "relative_intensity": null, "raman_active": true, "kinetic_energy": "Sn 99%"}, {"frequency_cm-1": 29, "symmetry": "Ag", "relative_intensity": null, "raman_active": true, "kinetic_energy": "Sn 99%"}, {"frequency_cm-1": 35, "symmetry": "Bu (⊥ b)", "relative_intensity": 1, "raman_active": false, "kinetic_energy": "N 92%", "motion": "shifts N₂ groups"}, {"frequency_cm-1": 54, "symmetry": "Bg", "relative_intensity": null, "raman_active": true, "kinetic_energy": "Sn 64%, Se 34%"}, {"frequency_cm-1": 55, "symmetry": "Au (∥ b)", "relative_intensity": 0, "raman_active": false, "kinetic_energy": "Sn 52%, Se 30%, N 18%"}, {"frequency_cm-1": 59, "symmetry": "Ag", "relative_intensity": null, "raman_active": true, "kinetic_energy": "Sn 41%, N 37%, Se 22%"}, {"frequency_cm-1": 62, "symmetry": "Bu (⊥ b)", "relative_intensity": 0, "raman_active": false, "kinetic_energy": "Sn 98%", "motion": "stretches Sn–Se"}, {"frequency_cm-1": 63, "symmetry": "Ag", "relative_intensity": null, "raman_active": true, "kinetic_energy": "Sn 92%"}, {"frequency_cm-1": 66, "symmetry": "Ag", "relative_intensity": null, "raman_active": true, "kinetic_energy": "N 57%, Sn 29%", "motion": "turns N₂ groups"}, {"frequency_cm-1": 68, "symmetry": "Bg", "relative_intensity": null, "raman_active": true, "kinetic_energy": "N 98%", "motion": "turns N₂ groups"}, {"frequency_cm-1": 92, "symmetry": "Au (∥ b)", "relative_intensity": 0, "raman_active": false, "kinetic_energy": "N 88%", "motion": "shifts N₂ groups"}, {"frequency_cm-1": 93, "symmetry": "Bu (⊥ b)", "relative_intensity": 0, "raman_active": false, "kinetic_energy": "N 93%", "motion": "shifts N₂ groups"}, {"frequency_cm-1": 108, "symmetry": "Bg", "relative_intensity": null, "raman_active": true, "kinetic_energy": "Se 98%", "motion": "stretches Sn–Se"}, {"frequency_cm-1": 109, "symmetry": "Ag", "relative_intensity": null, "raman_active": true, "kinetic_energy": "Se 97%", "motion": "stretches Sn–Se"}, {"frequency_cm-1": 115, "symmetry": "Au (∥ b)", "relative_intensity": 0, "raman_active": false, "kinetic_energy": "Sn 63%, Se 31%", "motion": "stretches Sn–Se"}, {"frequency_cm-1": 117, "symmetry": "Bg", "relative_intensity": null, "raman_active": true, "kinetic_energy": "Sn 57%, Se 23%, N 20%", "motion": "stretches Sn–Se"}, {"frequency_cm-1": 119, "symmetry": "Bg", "relative_intensity": null, "raman_active": true, "kinetic_energy": "N 77%", "motion": "turns N₂ groups"}, {"frequency_cm-1": 119, "symmetry": "Ag", "relative_intensity": null, "raman_active": true, "kinetic_energy": "N 93%", "motion": "turns N₂ groups"}, {"frequency_cm-1": 125, "symmetry": "Ag", "relative_intensity": null, "raman_active": true, "kinetic_energy": "Se 98%", "motion": "stretches Sn–Se"}, {"frequency_cm-1": 125, "symmetry": "Bu (⊥ b)", "relative_intensity": 0, "raman_active": false, "kinetic_energy": "Se 98%", "motion": "stretches Sn–Se"}, {"frequency_cm-1": 138, "symmetry": "Bg", "relative_intensity": null, "raman_active": true, "kinetic_energy": "Se 74%, Sn 26%", "motion": "stretches Sn–Se"}, {"frequency_cm-1": 140, "symmetry": "Au (∥ b)", "relative_intensity": 0, "raman_active": false, "kinetic_energy": "Se 72%, Sn 28%", "motion": "stretches Sn–Se"}, {"frequency_cm-1": 182, "symmetry": "Ag", "relative_intensity": null, "raman_active": true, "kinetic_energy": "Se 63%, Sn 36%", "motion": "stretches Sn–Se"}, {"frequency_cm-1": 188, "symmetry": "Bg", "relative_intensity": null, "raman_active": true, "kinetic_energy": "Se 61%, Sn 38%", "motion": "stretches Sn–Se"}, {"frequency_cm-1": 189, "symmetry": "Au (∥ b)", "relative_intensity": 0, "raman_active": false, "kinetic_energy": "Se 61%, Sn 38%", "motion": "stretches Sn–Se"}, {"frequency_cm-1": 202, "symmetry": "Bu (⊥ b)", "relative_intensity": 2, "raman_active": false, "kinetic_energy": "Se 61%, Sn 39%", "motion": "stretches Sn–Se"}, {"frequency_cm-1": 2380, "symmetry": "Ag", "relative_intensity": null, "raman_active": true, "kinetic_energy": "N 100%", "motion": "stretches N–N"}, {"frequency_cm-1": 2380, "symmetry": "Bg", "relative_intensity": null, "raman_active": true, "kinetic_energy": "N 100%", "motion": "stretches N–N"}]}}, "ground_state": {"method": "r²SCAN+rVV10", "program": "dft", "energy_above_hull_meV_per_atom": 73, "magnetic_order": "none"}, "notes_on_the_results": {"notes": ["The mode at 46i cm⁻¹ would give the strongest line if its frequency were real. The second strongest line, at 46i cm⁻¹, is 97% as strong as the strongest, so a small error could make them change places. No line or strength counts as a value, since the structure is unstable.", "The Born charges, as means over directions and each element's atoms, are 3.97 for Sn, −0.01 for N and −3.96 for Se. A line's dipole needn't follow from the mean Born charges, since their principal values run from 0.82 to 5.60 for Sn and from −5.58 to −0.81 for Se.", "An imaginary frequency means that in r²SCAN+rVV10 the crystal would distort along that vibration. Moving the atoms along the vibration at 46i cm⁻¹ would lower the space group to Pc.", "The remaining notes are on the crystal's structure and ground state.", "The crystal's relaxation moved far from the starting structure."]}, "run_times": {"this_property": ["r²SCAN+rVV10 finite-difference Γ-point phonons with their ground state (12 atoms, 72 k-points): 3.9 min on 16 vCPUs (Intel Xeon).", "r²SCAN DFPT permittivity and Born charges with their ground state (12 atoms, 72 k-points, 432-point k-mesh for the density and further k-points of its own for the field's response): 2.5 min on 16 vCPUs (AMD EPYC).", "Together these used 1.7 vCPU-hours."]}}